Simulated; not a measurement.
{"formula": "GdScS3", "space_group": "Pnma", "property": "the gap and the moments in a hybrid functional", "method": {"name": "a hybrid functional, starting from the crystal as relaxed in r²SCAN", "program": "dft", "settings": {"hybrid": "PBE0"}, "run_in": "PBE0", "as_run": ["The DFT code calculated the crystal as relaxed in r²SCAN, with no atom moved and in its magnetic order, in PBE0, which has 25% exact exchange at every range, with the rest of exchange and correlation from PBE."], "in_general": "Bands and any moments are made self-consistent in the hybrid from the ground state's magnetic order, with atoms held and without spin–orbit coupling. The less a crystal screens, the more exact exchange it needs. In our tests against 125 nonmagnetic solids' measured gaps, HSE06 was mostly nearer where PBE0 gave under 5 eV, which averaged 0.5 too wide. PBE0 was nearer above. Beyond 6.5 eV both fell short. The DFT code gives the levels and the moments, and our own scripts find the band edges among them."}, "notes": ["The DFT code calculated the crystal as relaxed in r²SCAN, with no atom moved and in its magnetic order, in PBE0, which has 25% exact exchange at every range, with the rest of exchange and correlation from PBE."], "structure": {"cell": {"a": 7.055, "b": 9.525, "c": 6.418}, "sites": [["Gd", "4c", 0.0993, 0.25, 0.4611], ["Sc", "4a", 0, 0, 0], ["S", "4c", 0.4549, 0.25, 0.6396], ["S", "8d", 0.1855, 0.5681, 0.6769]], "relaxed_in": "r²SCAN", "starting_structure": "a measured one from the Crystallography Open Database"}, "values": {"band_gap_by_PBE0_in_eV": 3.5}, "notes_on_the_results": {"notes": ["Band gap (PBE0): 3.50 eV, indirect, from Γ to the zone-boundary point k = (0.5, 0, 0.5). The least direct gap is 3.60 eV, at Γ. r²SCAN's own gap is 2.09 eV, and direct. Here k is in the reciprocal axes of the conventional cell.", "Moments in PBE0: Gd 6.99 (6.97 before) μB, with a net moment of 0.00 μB per formula unit."]}, "run_times": {"this_calculation": ["PBE0 single point with band energies (20 atoms, 24 k-points, bands at 5 k-points, spin-polarised): 5.1 min on 16 vCPUs (Intel Xeon)."]}}